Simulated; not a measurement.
{"formula": "CuCrHfSe4", "space_group": "Imma", "property": "orbital make-up of the electronic states", "method": {"name": "r²SCAN, with Löwdin's projections of the states", "program": "our DFT code", "known_error": "In our tests on 61 crystals, our DFT code and VASP agreed within 0.05 eV on a centre and 1 point on a share nine times in ten, but another choice of orbitals often changes a share by 10 to 60% of itself, and typically moves a centre by 0.1 eV, or by 0.3 for an early metal's d and 0.7 for a metal's p."}, "notes": ["Our DFT code projects the states on free atoms' orbitals, made orthogonal by Löwdin's method, and our own script averages over energy, so counts and shares are approximate.", "A shell's centre is the mean energy of the middle 80% of its filled states, over all its element's atoms, and its marks are the means around their 10% and 90% points. Its count includes its share of the bonds, so a formally empty shell has one too.", "The shares of the highest filled and the lowest empty state are means over any states that are degenerate with them. Those within 0.3 eV can differ, since a flatter band nearby can outweigh that state.", "The rest of the states lies in shells that aren't named, such as most elements' outer s, or in no orbital, as between the atoms. Most metals' empty p shells aren't projected on, so their neighbours' counts and shares take in part of that weight.", "These states are calculated without spin–orbit coupling, which would split Hf 5d and Se 4p, and could mix or swap the make-up of the band edges.", "The remaining notes are on the crystal's structure and ground state.", "The ground state's band edges weren't searched for again with spin–orbit coupling, so its gap with that may be too wide. The ground state's two gaps alone don't show whether spin–orbit coupling has inverted the bands.", "r²SCAN can choose the wrong magnetic order, or give one to a crystal that really has none."], "caution": "The crystal's structure or ground state is in some doubt; see the notes after the results.", "structure": {"cell": {"a": 7.539, "b": 7.582, "c": 10.635}, "sites": [["Cu", "4e", 0, 0.25, 0.6201], ["Cr", "4a", 0, 0, 0], ["Hf", "4c", 0.25, 0.25, 0.25], ["Se", "8h", 0, 0.0024, 0.2427], ["Se", "8i", 0.2314, 0.25, 0.0003]], "relaxed_in": "r²SCAN", "starting_structure": "a calculated one from the Materials Project"}, "values": {"filled_shells": {"Cu 3d": {"electrons_per_atom": 9.7, "centre_eV": -1.99, "lower_mark_eV": -3.7, "upper_mark_eV": -1.0}, "Cr 3d": {"electrons_per_atom": 4.7, "centre_eV": -2.6, "lower_mark_eV": -4.8, "upper_mark_eV": -1.3}, "Hf 5d": {"electrons_per_atom": 2.6, "centre_eV": null, "lower_mark_eV": null, "upper_mark_eV": -1.4}, "Se 4p": {"electrons_per_atom": 4.7, "centre_eV": -3.46, "lower_mark_eV": -5.3, "upper_mark_eV": -1.3}}, "shares_within_0.3_eV_of_the_valence_band_top_percent": {"Se 4p": 64, "Cu 3d": 27, "Hf 5d": 4, "Cr 3d": 3, "the rest": 3}, "shares_within_0.3_eV_of_the_conduction_band_bottom_percent": {"Hf 5d": 62, "Se 4p": 14, "Cr 3d": 8, "Cu 3d": 4, "the rest": 13}, "shares_of_the_highest_filled_state_percent": {"Se 4p": 73, "Cu 3d": 25, "the rest": 2}, "shares_of_the_lowest_empty_state_percent": {"Hf 5d": 67, "Cr 3d": 9, "Se 4p": 6, "Cu 3d": 2, "the rest": 16}}, "ground_state": {"method": "r²SCAN", "program": "our DFT code", "energy_above_hull_meV_per_atom": 5, "magnetic_order": "antiferromagnetic"}, "notes_on_the_results": {"notes": ["Part of Hf 5d lies far down, among the s bands, which pull its lower mark down to −11.5 eV, and can pull its centre too, which comes out at −4.15 eV, so neither is given as a value.", "Energies are from the valence-band top, and states are counted down to −12 eV, or −17 for Cr 3d, Hf 5d and Se 4p. A shell may have gaps between its marks, so its centre is a mean and needn't be a level. Weight in a distant band can pull a mark far out, and the centre too.", "The remaining notes are on the crystal's structure and ground state.", "Calculated moments can open a gap as narrow as this crystal's in one that is really a metal, as r²SCAN's do in TaSe₂, though a real gap may also be wider."]}, "run_times": {"this_property": ["Our DFT code, r²SCAN single point with density of states (28 atoms, 48 k-points, 384-point k-mesh for the density of states, spin-polarised): 4.8 min on 16 vCPUs (AMD EPYC)."]}}